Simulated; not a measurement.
{"formula": "Zr3NiSi3", "space_group": "C2/m", "property": "plasma frequency and Fermi velocity", "method": {"name": "r²SCAN", "program": "The DFT code and BoltzTraP2 26.3.1", "known_error": "In our tests on 28 metals, its plasma frequencies missed the measured ones by 13% in the median and were mostly too high, most of all in the magnets Fe and FeSn, at 1.7 and 2.6 times the measured."}, "notes": ["BoltzTraP2 interpolated the bands from 707 irreducible k-points. The sums over the Fermi surface are at 300 K, without spin–orbit coupling. The plasma frequency is Drude's, unscreened. All electrons are taken to have one mean free path λ, which isn't calculated. Correlations that make electrons heavier are left out."], "values": {"plasma_frequency_eV": 2.36, "rms_fermi_velocity_1e5_m_per_s": 2.82, "resistivity_times_mean_free_path_1e-16_ohm_m2": 26.9, "lowest_plasma_frequency_eV": 2.17, "highest_plasma_frequency_eV": 2.55, "resistivity_times_mean_free_path_along_best_axis_1e-16_ohm_m2": 25.8, "resistivity_times_mean_free_path_along_worst_axis_1e-16_ohm_m2": 28.0}, "structure": {"cell": {"a": 9.854, "b": 3.853, "c": 12.945, "beta": 110.13}, "sites": [["Zr", "4i", 0.0219, 0, 0.3786], ["Zr", "4i", 0.1062, 0, 0.9205], ["Zr", "4i", 0.2472, 0, 0.227], ["Ni", "4i", 0.2609, 0, 0.6026], ["Si", "4i", 0.3621, 0, 0.4567], ["Si", "4i", 0.3861, 0, 0.924], ["Si", "4i", 0.4643, 0, 0.7647]], "relaxed_in": "r²SCAN", "starting_structure": "a calculated one from the Alexandria database"}, "ground_state": {"method": "r²SCAN", "program": "dft", "energy_above_hull_meV_per_atom": 0, "magnetic_order": "none"}, "notes_on_the_results": {"notes": ["The plasma frequency is 2.55 eV at 11° from [10−1], 2.35 at 5° from [101] and 2.17 along b, with a root mean square of 2.36. On their own k-mesh, these sums have 0.44 states per eV and atom at the Fermi level.", "The resistivity times λ is 25.8 × 10⁻¹⁶ Ω m² at 5° from [10−1], 27.0 along b and 28.0 at 12° from [101], with a harmonic mean of 26.9."]}, "run_times": {"this_property": ["r²SCAN single point with band energies, 5 runs (14 atoms, 225 k-points): from 15 s (bands at 111 k-points) to 32 s (bands at 707 k-points) on 16 vCPUs, summing to 1.9 min.", "BoltzTraP2, band interpolation and Boltzmann transport, 3 runs (14 atoms, 6 bands): from 3 s (111 irreducible k-points) to 4 s (707 irreducible k-points) on 4 vCPUs (Intel Xeon), summing to 10 s.", "Together these used 32 vCPU-minutes."]}}